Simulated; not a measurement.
{"fragment": "NO", "formula": "NO", "face": "tetragonal MoSi₂(112)", "about": "Part of a network of reactions for the thermal atomic layer deposition of MoSi2 on itself. The slab was cut from the crystal at rev-vdW-DF2's lattice (a = 3.215, c = 7.867 Å), and is 8.3 Å thick, with its lowest 57% of atoms held and Si outermost. In rev-vdW-DF2 it had the lowest surface energy of 19 endings of 9 low-index faces that aren't polar, each in its smallest cell, at chemical potentials midway between those of the film's equilibria with its two neighbouring solids. In rev-vdW-DF2's tests of this slab with Cl, CO and an adatom, a finer k-mesh than the energies' moved an energy of adsorption by up to 0.02 eV (1.8%), a wider cell (where the site was the same) by 0.03 eV (2.3%), and more held layers by 0.09 eV (7.4%), where the percentages are of those energies' mean size. Its outer atoms shift off their symmetric places, in patterns that lie within 0.02 eV a cell of one another. The film is taken to be this form of the crystal, though it may grow in another, or be amorphous.", "method": "Plane-wave PAW DFT. rev-vdW-DF2 made the structures and vibrations, from starts that learned potentials proposed, and r²SCAN+rVV10, optB88-vdW and RPBE are single points on those structures. optB88-vdW is close kin to rev-vdW-DF2, so their agreement shows little, and RPBE has no dispersion, so it binds large fragments too weakly. A star marks what is adsorbed. Each fragment is alone in its cell on a clean face, where a film that grows is crowded and rough. Energies are electronic, with no zero-point energy unless they say so. The slab is Mo24Si60, with its lowest 48 atoms held, in a cell of 1.24 nm² by 22.5 Å, with a dipole correction. Its k-mesh is 2×2 shifted for structures and 3×3 for energies, which are extrapolated from a Gaussian smearing of 0.2 eV. Each energy had a search for lower electronic states. rev-vdW-DF2's also tested for a magnet, and the other methods have spin only where it found one. Free molecules and solids were relaxed in rev-vdW-DF2 too, in cells and meshes of their own, and each method has one cutoff for them and the slab. Atoms count as bonded within 1.22 times the sum of their covalent radii plus 0.1 Å, and hollows of different stacking aren't told apart. Wavenumbers are with the slab held still, so by the reduced mass the stretch of a bond to one of its atoms is too low, by up to about half where that atom is much the lighter.", "search": "The learned potential PET-MAD relaxed 40 starts, which were made by docking it at random sites. It then tried 16 changes to the lowest. Another learned potential relaxed 48 more starts. DFT relaxed 5 of the proposed structures.", "known_errors": ["Against 9 binding energies of H, O and small molecules on Ru, Rh and Ir, derived from measurements, the mean absolute error was 0.33 eV (29% of the mean size) in rev-vdW-DF2, 0.49 (43%) in r²SCAN+rVV10, 0.33 (29%) in optB88-vdW and 0.29 (25%) in RPBE. In rev-vdW-DF2, all of them were too strong. RPBE's error is mostly that of NH₃ and two alkanes, which it binds too weakly or not at all. In rev-vdW-DF2, 7 differences between them of over 0.2 eV (0.61 on average) were 25% off, and 100% had the right sign. So rev-vdW-DF2 missed our pass mark (0.2 eV and 25%, with differences under 50% off and 85% right in sign). Trends between faces are barely tested. No measured case had a halogen, a precursor or a large ligand, or was on Mo or a compound.", "A random 75 early fragments were searched again, about three times as hard and from another seed. In rev-vdW-DF2 that found a state over 0.1 eV lower (3% of a mean formation energy) in 6 of them, by at most 0.8 eV. The larger ones among them had had about 50 to 65 starts on PET-MAD, where later ones have 112."], "first_starts_that_became_something_else_on_PET-MAD": {"N* + O*": 1}, "adsorption_energy_eV": {"reaction": "NO(g) → NO*", "unpaired_electrons_in_the_gas": 1, "rev-vdW-DF2": -2.53, "r²SCAN+rVV10": -2.55, "optB88-vdW": -2.59, "RPBE": -1.74, "range": "0.85 eV, 36% of their mean size (0.06 eV without RPBE)", "signs": "agree"}, "formation_energy_eV": {"reaction": "NH3(g) + H2O(g) → NO* + 2.5 H2(g)", "rev-vdW-DF2": 1.68, "r²SCAN+rVV10": 1.91, "optB88-vdW": 1.51, "RPBE": 2.35, "range": "0.84 eV, 45% of their mean size (0.40 eV without RPBE)", "signs": "agree"}, "desorption": {"about": "Whole, by detailed balance with an ideal gas, assuming that every collision sticks with no barrier, on 15 sites a nm². It may react sooner. The adsorbate's atoms vibrate harmonically on a rigid slab, with imaginary modes and those under 50 cm⁻¹ raised to that, which understates the entropy of what is loosely bound.", "°C": [200, 300, 400], "rev-vdW-DF2_zero_point_change_on_adsorbing_eV": 0.06, "free_energy_of_adsorption_at_10_Pa_eV": {"rev-vdW-DF2": [-1.25, -0.99, -0.73], "r²SCAN+rVV10": [-1.27, -1.01, -0.75], "optB88-vdW": [-1.31, -1.04, -0.78], "RPBE": [-0.46, -0.2, 0.06]}, "log10_rate_constant_per_s": {"rev-vdW-DF2": [-9.2, -4.6, -1.4], "r²SCAN+rVV10": [-9.3, -4.7, -1.5], "optB88-vdW": [-9.7, -5.0, -1.8], "RPBE": [-0.7, 2.4, 4.6], "range": [9.0, 7.4, 6.4], "range_without_RPBE": [0.5, 0.4, 0.4]}}, "in_rev-vdW-DF2": {"bonded": "N to 2 Si; O to 1 Si", "bonds_to_the_slab_Å": {"N1–Si(s)": [1.76, 1.83], "O2–Si(s)": [1.74]}, "own_bonds_Å": {"N1–O2": 1.46}, "bader_charge_e": -2.24, "bader_charges_e": {"N1": -1.29, "O2": -0.95}, "work_function_eV": {"clean": 4.58, "with_it": 4.79}, "largest_move_of_a_slab_atom_Å": 0.5, "wavenumbers_cm-1": "200 308 431 497 665 743", "poses_and_their_eV_above_it_on_the_structures_mesh": [["N to 2 Si; O to 1 Si", 0.0], ["N to 2 Si; O to 1 Si", 0.14], ["N to 1 Mo and 2 Si; O to 1 Si", 0.19], ["N to 1 Mo and 2 Si; O to 1 Si", 0.51], ["N to 3 Si; O to 1 Si", 0.63]], "structure_Å": "N1 0.00 0.00 0.95; O2 1.39 -0.25 1.33; Si(s) -0.63 -1.07 -0.30; Si(s) -0.66 1.46 0.07; Si(s) 2.10 -1.25 0.10"}, "doubts": ["Some of these results are doubtful; see the notes after them."], "notes_on_the_results": {"doubts": ["It moves distant atoms of the slab by up to 0.44 Å, so its energy may include a change of the face itself."]}, "run_times": ["a search for a fragment's poses with the learned potential PET-MAD (86 atoms): 250 s on 16 vCPUs (AMD EPYC).", "relaxations with a learned potential, and not DFT (86 atoms): 5 s on one shared H100.", "rev-vdW-DF2 relaxation of a slab, 6 runs (84 to 86 atoms): 23 to 100 s each on 16 vCPUs (AMD EPYC).", "rev-vdW-DF2 single point on a slab, with a search for lower electronic states, 3 runs (84 to 86 atoms): 14 to 228 s each on 16 vCPUs (AMD EPYC).", "r²SCAN+rVV10 single point on a slab, with a search for lower electronic states, 2 runs (84 to 86 atoms): 67 to 133 s each on 16 vCPUs (AMD EPYC).", "optB88-vdW single point on a slab, with a search for lower electronic states, 2 runs (84 to 86 atoms): 36 to 52 s each on 16 vCPUs (AMD EPYC).", "RPBE single point on a slab, with a search for lower electronic states, 2 runs (84 to 86 atoms): 15 to 33 s each on 16 vCPUs (AMD EPYC).", "rev-vdW-DF2 force constants of an adsorbate by finite differences in the DFT code (86 atoms): 189 s on 16 vCPUs (AMD EPYC)."]}